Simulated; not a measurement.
{"formula": "CrMn2Ru5", "space_group": "Cm", "property": "magnetic moments under pressure", "method": {"name": "r²SCAN, from cells of slightly less and more volume with the shape and atoms relaxed, at 0 K", "program": "dft", "known_error": "In our tests of r²SCAN on three strongly magnetic metals, the net moment's fall with pressure was within 12% of the measured one in two of them, but three times too small in YFe₂, and in 29 crystals whose d ln m/d ln V was 1 or more, another meta-GGA found no magnetic order in half, and typically differed by a factor of two in the rest."}, "notes": ["r²SCAN can give V, Cr or Mn moments that are too large, or that the real metal lacks, and may then make it far too soft. In one test, on ten metals in which a third or more of the atoms were of those elements and had at least 1 μB, three bulk moduli were 24 to 43% below the measured ones, and the rest within 18%.", "The remaining notes are on the crystal's structure and ground state.", "r²SCAN puts the magnetic metals Cr, Fe and Co too low in energy beside many of their compounds, so one that has been made can seem unstable, most of all where that element is among its competing phases.", "r²SCAN can give a metal moments that are too large, or that the real one lacks, and can choose the wrong order."], "caution": "The crystal's structure or ground state is in some doubt; see the notes after the results.", "structure": {"cell": {"a": 8.575, "b": 5.413, "c": 6.311, "beta": 132.83}, "sites": [["Cr", "2a", 0, 0, 0], ["Mn", "2a", 0.0832, 0, 0.6657], ["Mn", "2a", 0.5043, 0, 0.0017], ["Ru", "2a", 0.5907, 0, 0.6686], ["Ru", "4b", 0.2502, 0.249, 0.4958], ["Ru", "4b", 0.3365, 0.25, 0.1674]], "relaxed_in": "r²SCAN", "starting_structure": "a calculated one from the Alexandria database"}, "values": {"log_moment_slope_with_log_volume": 1.63, "hydrostatic_bulk_modulus_GPa": 208}, "ground_state": {"method": "r²SCAN", "program": "dft", "energy_above_hull_meV_per_atom": 77, "magnetic_order": "antiferromagnetic"}, "notes_on_the_results": {"notes": ["With 2% less and more volume (steps of 0.02 in ln V), and the shape and atoms relaxed, in the same magnetic order, the pressure changes by +4.36 and −3.97 GPa, which is a bulk modulus of 208 GPa. Each 1% of volume changes a by 0.33%, b by 0.35% and c by 0.32%, and the angles too.", "The integral of the spin density's size, which is 1.53 μB per atom, changes by −3.32% when squeezed and by +3.19% when stretched, so d ln m/d ln V is 1.63.", "The remaining notes are on the crystal's structure and ground state.", "The ground state leaves out spin–orbit coupling, which is strong on Ru, and can change or remove the moments, and with them the order and any gap."]}, "run_times": {"this_property": ["r²SCAN relaxation in a fixed cell, 7 runs (16 atoms, 405 k-points, spin-polarised): from 76 s (2 steps) to 3.7 min (4 steps) on 16 vCPUs (Intel Xeon), summing to 17 min."]}}